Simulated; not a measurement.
{"formula": "YTiNbO6", "space_group": "P2_1/c", "property": "band gap under pressure", "method": {"name": "r²SCAN, from cells of slightly less and more volume with the shape and atoms relaxed, at 0 K", "program": "dft", "known_error": "In our tests of r²SCAN on nine mostly stiff crystals without moments, the gap's dE/d ln V was on average 1.0 eV from the measured one and its dE/dP 7 meV per GPa, though a soft crystal's error per GPa can be many times that."}, "notes": ["The remaining notes are on the crystal's structure and ground state.", "In a wide-gap oxide of Ti, V, Nb, Ta, Mo or W, the gap in r²SCAN is typically 0 to 15% below the measured edge of absorption, by our tests."], "caution": "Some of these results are doubtful; see the notes after them.", "structure": {"cell": {"a": 5.179, "b": 14.642, "c": 5.572, "beta": 90.56}, "sites": [["Y", "4e", 0.2441, 0.0002, 0.2366], ["Ti", "4e", 0.1861, 0.6643, 0.1893], ["Nb", "4e", 0.3214, 0.1692, 0.6829], ["O", "4e", 0.0362, 0.0926, 0.5567], ["O", "4e", 0.0841, 0.5868, 0.4122], ["O", "4e", 0.1428, 0.2401, 0.3606], ["O", "4e", 0.3592, 0.7577, 0.3663], ["O", "4e", 0.4169, 0.0852, 0.9092], ["O", "4e", 0.4638, 0.5924, 0.0668]], "relaxed_in": "r²SCAN", "starting_structure": "a calculated one from the Materials Project"}, "values": {"gap_slope_with_pressure_meV_per_GPa": -1.3, "gap_slope_with_log_volume_eV": 0.22, "least_direct_gap_slope_with_log_volume_eV": 0.25, "hydrostatic_bulk_modulus_GPa": 160}, "ground_state": {"method": "r²SCAN", "program": "dft", "energy_above_hull_meV_per_atom": 7, "band_gap_eV": 3.77, "magnetic_order": "none"}, "notes_on_the_results": {"notes": ["With 2% less and more volume (steps of 0.02 in ln V), and the shape and atoms relaxed, the pressure changes by +3.38 and −3.03 GPa, which is a bulk modulus of 160 GPa. Each 1% of volume changes a by 0.27%, b by 0.19% and c by 0.55%, and the angles too.", "The r²SCAN gap changes by −2 meV when squeezed and by +7 meV when stretched, so dE/d ln V is 0.22 eV and dE/dP is −1.3 meV per GPa. The two sides differ, so that slope is rough.", "The least direct gap changes by −2 meV when squeezed and by +8 meV when stretched, so its dE/d ln V is 0.25 eV and its dE/dP is −1.6 meV per GPa. The two sides differ, so that slope is rough.", "A slope of under 1 eV in the volume is within the method's error, so even its sign is unsure."]}, "run_times": {"this_property": ["r²SCAN relaxation in a fixed cell, 7 runs (36 atoms, 100 k-points): from 32 s (4 steps) to 2.1 min (6 steps) on 16 vCPUs, summing to 8.6 min.", "r²SCAN single point with band energies, 3 runs (36 atoms, 24 k-points, bands at 42 k-points): 12 to 15 s each on 16 vCPUs, summing to 42 s.", "Together these used 2.5 vCPU-hours."]}}